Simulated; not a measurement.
{"formula": "Ag5Zn2Al5", "space_group": "C2/m", "property": "Bader charges", "method": {"name": "r²SCAN, with Bader's analysis of the density", "program": "our DFT code", "known_error": "In our tests on over 100 crystals, our DFT code's and VASP's mean charges of an element differed by 0.01 e in the median, and by about 0.3 e at most, in perchlorates, where our DFT code's match a calculation with all the electrons."}, "notes": ["Sites are numbered by element in the order of the structure's list, and are given only where an element's atoms differ by 0.05 e or more.", "A Bader charge is not an oxidation state: in a salt it's usually smaller, and in an alloy it also counts how the atoms share the space.", "Our own script averages the atoms' charges, and gives any maximum of the density on a bond between two like atoms of a non-metal or metalloid to those atoms.", "Electrons between the atoms, as in an electride, count as an atom's unless the density has a maximum there."], "values": {"mean_charges_e": {"Ag": -0.57, "Zn": -0.02, "Al": 0.58}, "charges_of_unlike_sites_e": {"Ag1": -0.51, "Ag2": -0.63, "Ag3": -0.54, "Al1": 0.94, "Al2": 0.53, "Al3": 0.45}, "mean_basin_volumes_Å3": {"Ag": 19.1, "Zn": 15.1, "Al": 13.4}}, "structure": {"cell": {"a": 14.482, "b": 2.853, "c": 10.406, "beta": 116.17}, "sites": [["Ag", "2a", 0, 0, 0], ["Ag", "4i", 0.0332, 0, 0.7506], ["Ag", "4i", 0.1621, 0, 0.4978], ["Zn", "4i", 0.3612, 0, 0.7506], ["Al", "2d", 0, 0.5, 0.5], ["Al", "4i", 0.3004, 0, 0.2505], ["Al", "4i", 0.3324, 0, -0.0015]], "relaxed_in": "r²SCAN", "starting_structure": "a calculated one from the Alexandria database"}, "ground_state": {"method": "r²SCAN", "program": "our DFT code", "energy_above_hull_meV_per_atom": 47, "magnetic_order": "none"}, "run_times": {"this_property": ["Our DFT code, r²SCAN single point with Bader charges (12 atoms, 432 k-points): 16 s on 16 vCPUs (AMD EPYC)."]}}